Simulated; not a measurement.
{"formula": "MnPd2Ag", "space_group": "P4/mmm", "property": "orbital make-up of the electronic states", "method": {"name": "r²SCAN, with Löwdin's projections of the states", "program": "our DFT code", "known_error": "In our tests on 61 crystals, our DFT code and VASP agreed within 0.05 eV on a centre and 1 point on a share nine times in ten, but another choice of orbitals often changes a share by 10 to 60% of itself, and typically moves a centre by 0.1 eV, or by 0.3 for an early metal's d and 0.7 for a metal's p."}, "notes": ["Our DFT code projects the states on free atoms' orbitals, made orthogonal by Löwdin's method, and our own script averages over energy, so counts and shares are approximate.", "A shell's centre is the mean energy of the middle 80% of its filled states, over all its element's atoms, and its marks are the means around their 10% and 90% points. Its count includes its share of the bonds, so a formally empty shell has one too.", "Energies are from the Fermi level, and states are counted down to −12 eV. A shell may have gaps between its marks, so its centre is a mean and needn't be a level. Weight in a distant band can pull a mark far out, and the centre too.", "Densities of states are of both spins, and are converged to about 5%, except beside narrow peaks and in dips. Those at the Fermi level are averaged over about 0.1 eV, so beside a steep edge they take in its tail.", "The remaining notes are on the crystal's structure and ground state.", "r²SCAN can give a metal moments that are too large, or that the real one lacks, and can choose the wrong order."], "caution": "Some of these results are doubtful; see the notes after them.", "structure": {"cell": {"a": 2.916, "c": 7.256}, "sites": [["Mn", "1a", 0, 0, 0], ["Pd", "2h", 0.5, 0.5, 0.2316], ["Ag", "1b", 0, 0, 0.5]], "relaxed_in": "r²SCAN", "starting_structure": "a calculated one from the Alexandria database"}, "values": {"filled_shells": {"Mn 3d": {"electrons_per_atom": 5.4, "centre_eV": -3.42, "lower_mark_eV": -4.8, "upper_mark_eV": -1.5}, "Pd 4d": {"electrons_per_atom": 9.5, "centre_eV": -2.88, "lower_mark_eV": -5.0, "upper_mark_eV": -1.3}, "Ag 4d": {"electrons_per_atom": 9.9, "centre_eV": -4.52, "lower_mark_eV": -5.7, "upper_mark_eV": -2.5}}, "states_at_the_fermi_level_per_eV_per_atom": 0.31, "mean_states_per_eV_per_atom_in_ranges_from_the_fermi_level": {"−1.5 to 0 eV": 0.66, "−0.3 to 0 eV": 0.19, "0 to 0.3 eV": 0.33, "0 to 1.5 eV": 0.4}, "shares_at_the_fermi_level_percent": {"Pd 4d": 24, "Mn 3d": 14, "Ag 4d": 5, "the rest": 56}, "states_at_the_fermi_level_per_eV_per_atom_of_its_element": {"Mn 3d": 0.18, "Pd 4d": 0.15, "Ag 4d": 0.065}}, "ground_state": {"method": "r²SCAN", "program": "our DFT code", "energy_above_hull_meV_per_atom": 7, "magnetic_order": "antiferromagnetic"}, "notes_on_the_results": {"notes": ["Within 1.5 eV of the Fermi level the density of states, per eV and atom and averaged over about 0.1 eV, is highest (1.50) at the lower end of that range. Within 1.5 eV of the Fermi level it is lowest (0.15) at −0.25 eV.", "The rest of the states lies in shells that aren't named, such as most elements' outer s, or in no orbital, as between the atoms. At the Fermi level it is so large that the named shells are a poor description. Most metals' empty p shells aren't projected on, so their neighbours' counts and shares take in part of that weight."]}, "run_times": {"this_property": ["Our DFT code, r²SCAN single point with density of states (8 atoms, 9×9×9 k-mesh, 17×17×17 k-mesh for the density of states, spin-polarised): 53 s on 16 vCPUs (Intel Xeon)."]}}